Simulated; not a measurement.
{"formula": "Ag2In2SeS3", "space_group": "C2", "property": "infrared spectrum", "method": {"name": "r²SCAN+rVV10, from the harmonic vibrations at Γ and the Born charges, with the response to a field in r²SCAN", "program": "dft", "known_error": "In our tests of r²SCAN on 200 measured infrared and Raman lines of 41 crystals, half of the frequencies were within 1.6% and nine in ten within 7%, soft ones worst, but no intensity was compared with a measurement."}, "notes": ["By symmetry, the optical modes are 10A + 11B, seen in both Raman and infrared spectra.", "The lines are at their harmonic, transverse frequencies. Stability away from Γ wasn't calculated. Only some are described one by one, mostly the strongest. Intensities are areas, averaged over directions and for a mole of the formula as it's written. A relative one has the largest as 100. Brackets give the direction of the field that is absorbed. Only the main shares of the kinetic energy are given. A line with no motion named may still stretch bonds.", "The remaining notes are on the crystal's structure and ground state.", "r²SCAN+rVV10 puts Cu's and Ag's filled d levels too high, so such a compound's gap is typically 0.6 to 1.1 eV too narrow, and can close."], "caution": "Some of these results are doubtful; see the notes after them.", "values": {"infrared_active_lines": 21, "strongest_line_cm-1": 317, "its_intensity_km_per_mol": 368, "total_intensity_km_per_mol": 1924, "highest_polar_longitudinal_frequency_cm-1": 342, "lines": [{"frequency_cm-1": 20, "symmetry": "B (⊥ b)", "relative_intensity": 0, "raman_active": true, "kinetic_energy": "Ag 74%"}, {"frequency_cm-1": 145, "symmetry": "B (⊥ b)", "relative_intensity": 21, "raman_active": true, "kinetic_energy": "Se 76%, Ag 21%"}, {"frequency_cm-1": 200, "symmetry": "A (∥ b)", "relative_intensity": 26, "raman_active": true, "kinetic_energy": "Se 55%, In 37%"}, {"frequency_cm-1": 201, "symmetry": "B (⊥ b)", "relative_intensity": 97, "raman_active": true, "kinetic_energy": "S 41%, Se 31%, In 21%", "motion": "stretches Ag–S"}, {"frequency_cm-1": 221, "symmetry": "A (∥ b)", "relative_intensity": 30, "raman_active": true, "kinetic_energy": "S 81%", "motion": "stretches Ag–S"}, {"frequency_cm-1": 275, "symmetry": "A (∥ b)", "relative_intensity": 48, "raman_active": true, "kinetic_energy": "S 88%", "motion": "stretches In–S and Ag–S"}, {"frequency_cm-1": 280, "symmetry": "B (⊥ b)", "relative_intensity": 85, "raman_active": true, "kinetic_energy": "S 77%, In 20%", "motion": "stretches In–S and Ag–S"}, {"frequency_cm-1": 316, "symmetry": "A (∥ b)", "relative_intensity": 47, "raman_active": true, "kinetic_energy": "S 86%", "motion": "stretches In–S"}, {"frequency_cm-1": 317, "symmetry": "B (⊥ b)", "relative_intensity": 100, "raman_active": true, "kinetic_energy": "S 87%", "motion": "stretches In–S"}, {"frequency_cm-1": 323, "symmetry": "B (⊥ b)", "relative_intensity": 14, "raman_active": true, "kinetic_energy": "S 95%", "motion": "stretches In–S"}], "all_absorbing_lines_cm-1": [20, 30, 48, 54, 68, 71, 110, 125, 139, 145, 200, 201, 221, 223, 231, 275, 280, 296, 316, 317, 323], "their_relative_intensities": [0, 0, 0, 0, 0, 0, 4, 1, 0, 21, 26, 97, 30, 13, 17, 48, 85, 19, 47, 100, 14]}, "structure": {"cell": {"a": 12.831, "b": 5.874, "c": 5.975, "beta": 117.36}, "sites": [["Ag", "4c", 0.1349, 0, 0.865], ["In", "4c", 0.1249, 0.4865, 0.3767], ["Se", "2a", 0, 0.746, 0], ["S", "2b", 0, 0.2497, 0.5], ["S", "4c", 0.2479, 0.2333, 0.2634]], "relaxed_in": "r²SCAN+rVV10", "starting_structure": "a calculated one from the Open Quantum Materials Database"}, "ground_state": {"method": "r²SCAN+rVV10", "program": "dft", "energy_above_hull_meV_per_atom": 7, "magnetic_order": "none"}, "notes_on_the_results": {"notes": ["The second strongest line, at 201 cm⁻¹, is 97% as strong as the strongest, so a small error could make them change places.", "The Born charges, as means over directions and each element's atoms, are 1.13 for Ag, 2.89 for In, −1.79 for Se and −2.09 for S.", "The lowest vibration at Γ, at 20 cm⁻¹, is too near zero to tell whether the crystal would distort."]}, "run_times": {"this_property": ["r²SCAN+rVV10 finite-difference Γ-point phonons with their ground state (8 atoms, 200 k-points): 4.2 min on 16 vCPUs (AMD EPYC).", "r²SCAN DFPT permittivity and Born charges with their ground state (8 atoms, 200 k-points, 1,344-point k-mesh for the field's response in a reduced basis): 11 min on 16 vCPUs (AMD EPYC).", "Together these used 4.1 vCPU-hours."]}}